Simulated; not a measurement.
{"formula": "CrMnNi4Sn2", "space_group": "R-3m", "property": "optical response and colour of a metal", "method": {"name": "r²SCAN", "program": "dft", "known_error": "In our tests on 21 metals, its reflectance near 633 nm missed the measured one by 4 percentage points in the median, but by 19 to 28 in copper, TiN and AuAl₂, and in an earlier test by 38 in VN."}, "notes": ["The spectrum is that of independent particles, without local fields or spin–orbit coupling. The free electrons' damping isn't calculated, but taken as 0.1 eV. The transitions between bands are smeared by 0.1 eV, and their lifetimes, which would smooth peaks and dips, are left out.", "A reflectance is a flat surface's at normal incidence, and the colour is that of its mirror reflection in daylight. They and ε are means over polarisations. The film is free-standing and has that mean ε, and the sunlight is AM1.5G. The sphere is far smaller than the wavelength, and a value for a range is a mean over photon energy. The dip is the lowest clear local minimum from 390 to 750 nm, and its place is only rough.", "These are the figures of the magnetic order that is given, and can change much with that order. The plasma energy and colour can be far off if the moments are false.", "The lowest plasmon is taken as the first energy at which ε₁ rises through zero with an ε₂ under 2, or under 5 if that zero is sharp. The strongest peak of energy loss can lie far higher. Over 8 eV ε₁ often grazes zero, so the plasmon can be many eV wide, and another zero could have counted. Its energy hasn't been tested against measurement.", "The remaining notes are on the crystal's structure and ground state.", "r²SCAN puts the magnetic metals Cr, Fe and Co too low in energy beside many of their compounds, so one that has been made can seem unstable, most of all where that element is among its competing phases.", "r²SCAN can give a metal moments that are too large, or that the real one lacks, and can choose the wrong order."], "values": {"unscreened_plasma_energy_of_free_electrons_eV": 4.79, "least_unscreened_plasma_energy_over_polarisations_eV": 4.2, "polarisation_of_plasmon_and_onset": "across c", "lowest_plasmon_eV": 14.57, "interband_onset_eV": null, "reflectance_percent": {"450 nm": 35, "550 nm": 48, "633 nm": 49, "650 nm": 49}, "permittivity_at_633_nm": {"ε1": -0.37, "ε2": 15}, "dip_in_reflectance": {"wavelength_nm": 440, "reflectance_percent": 35}, "interband_ε2": {"0.5 eV": 56, "0.75 eV": 26, "1 eV": 17, "1.25 eV": 18, "1.5 eV": 13, "2 eV": 15, "3 eV": 9.6, "5 eV": 7.9}, "plasmonic_quality_−ε1/ε2_at_633_nm": 0.03, "colour_CIELAB": {"L*": 74, "a*": -1, "b*": 13, "C*": 13}, "sunlight_absorbed_by_an_opaque_piece_percent": 44, "daylight_through_a_10_nm_film_percent": 34, "width_of_hyperbolic_range_eV": 0.0, "absorption_of_a_small_sphere_in_water_um2_per_um3": {"400 to 700 nm": 19, "700 to 1350 nm": 8.2}, "mean_interband_ε2_from_800_to_2500_nm": 23}, "structure": {"cell": {"a": 4.257, "c": 20.892}, "sites": [["Cr", "3a", 0, 0, 0], ["Mn", "3b", 0, 0, 0.5], ["Ni", "6c", 0, 0, 0.1275], ["Ni", "6c", 0, 0, 0.3771], ["Sn", "6c", 0, 0, 0.252]], "relaxed_in": "r²SCAN", "starting_structure": "a calculated one from the Alexandria database"}, "ground_state": {"method": "r²SCAN", "program": "dft", "energy_above_hull_meV_per_atom": 47, "magnetic_order": "ferromagnetic"}, "notes_on_the_results": {"notes": ["The free electrons' plasma energy is 4.79 eV (5.1 across c and 4.2 along c). The plasmon is given for light polarised across c, where the crystal conducts best. That polarisation's ε₁ first rises through zero at 1.74 eV, but with an ε₂ of 14 that is too damped to count as a plasmon. The lowest zero that is sharp, or has little loss, is the plasmon at 14.57 eV.", "Up to 8 eV, the mean ε₂ of the transitions between bands has a local peak of 12 at 3.8 eV. For light polarised across c, the ε₂ of the transitions between bands is already over 1 at 0.3 eV, the lowest energy that is looked at, so no onset is given. A clear window, in which it stays under 1 just above the plasmon, is looked for only where the plasmon lies under 5 eV.", "Between 0.5 and 5 eV, a small sphere of it in water absorbs with its most prominent peak at 2.52 eV, where its cross-section for each volume is 24 μm² per μm³ and ε is 0.32 + 9.1i for the polarisation that absorbs most. By 5 eV that cross-section has risen further, to 58. The sphere's plasmon needs ε₁ near −3.5 and a small ε₂.", "From 4.29 eV to 4.49 eV, ε₁ is negative for one polarisation and positive for another, and that is the widest of several such stretches. But to count as hyperbolic it has to be larger in size than ε₂ in both, and no such range is 0.05 eV wide. Within that stretch it comes nearest at 4.40 eV, where ε is −0.54 + 11i across c and 0.44 + 11i along c."]}, "run_times": {"this_property": ["r²SCAN single point with independent-particle optics (8 atoms, 864 k-points, 136 bands, k·p interpolation between the k-points, spin-polarised): 4.0 min on 4 vCPUs (Intel Xeon)."]}}